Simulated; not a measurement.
{"formula": "VMnRuRh", "space_group": "F-43m", "property": "optical response and colour of a metal", "method": {"name": "r²SCAN", "program": "dft", "known_error": "In our tests on 21 metals, its reflectance near 633 nm missed the measured one by 4 percentage points in the median, but by 19 to 28 in copper, TiN and AuAl₂, and in an earlier test by 38 in VN."}, "notes": ["The spectrum is that of independent particles, without local fields or spin–orbit coupling. The free electrons' damping isn't calculated, but taken as 0.1 eV. The transitions between bands are smeared by 0.1 eV, and their lifetimes, which would smooth peaks and dips, are left out.", "A reflectance is a flat surface's at normal incidence, and the colour is that of its mirror reflection in daylight. They and ε are means over polarisations. The film is free-standing and has that mean ε, and the sunlight is AM1.5G. The sphere is far smaller than the wavelength, and a value for a range is a mean over photon energy.", "These are the figures of the magnetic order that is given, and can change much with that order. The plasma energy and colour can be far off if the moments are false.", "The lowest plasmon is taken as the first energy at which ε₁ rises through zero with an ε₂ under 2, or under 5 if that zero is sharp. The strongest peak of energy loss can lie far higher. Over 8 eV ε₁ often grazes zero, so the plasmon can be many eV wide, and another zero could have counted. Its energy hasn't been tested against measurement.", "The remaining notes are on the crystal's structure and ground state.", "r²SCAN can give a metal moments that are too large, or that the real one lacks, and can choose the wrong order."], "values": {"unscreened_plasma_energy_of_free_electrons_eV": 2.86, "lowest_plasmon_eV": 9.88, "interband_onset_eV": null, "reflectance_percent": {"450 nm": 64, "550 nm": 65, "633 nm": 66, "650 nm": 66}, "permittivity_at_633_nm": {"ε1": -0.21, "ε2": 46}, "interband_ε2": {"0.5 eV": 67, "0.75 eV": 60, "1 eV": 46, "1.25 eV": 41, "1.5 eV": 50, "2 eV": 44, "3 eV": 27, "5 eV": 11}, "plasmonic_quality_−ε1/ε2_at_633_nm": 0.0, "colour_CIELAB": {"L*": 84, "a*": 1, "b*": 0, "C*": 1}, "sunlight_absorbed_by_an_opaque_piece_percent": 36, "daylight_through_a_10_nm_film_percent": 10, "absorption_of_a_small_sphere_in_water_um2_per_um3": {"400 to 700 nm": 7.7, "700 to 1350 nm": 2.4}, "mean_interband_ε2_from_800_to_2500_nm": 51}, "structure": {"cell": {"a": 6.017}, "sites": [["V", "4a", 0, 0, 0], ["Mn", "4b", 0.5, 0.5, 0.5], ["Ru", "4c", 0.25, 0.25, 0.25], ["Rh", "4d", 0.75, 0.75, 0.75]], "relaxed_in": "r²SCAN", "starting_structure": "a calculated one from the Alexandria database"}, "ground_state": {"method": "r²SCAN", "program": "dft", "energy_above_hull_meV_per_atom": 40, "magnetic_order": "ferromagnetic"}, "notes_on_the_results": {"notes": ["The mean ε₁ first rises through zero at 0.27 eV, but with an ε₂ of 100 that is too damped to count as a plasmon. The lowest zero that is sharp, or has little loss, is the plasmon at 9.88 eV.", "Up to 8 eV, the mean ε₂ of the transitions between bands has a local peak of 56 at 1.7 eV. It is already over 1 at 0.3 eV, the lowest energy that is looked at, so no onset is given. A clear window, in which it stays under 1 just above the plasmon, is looked for only where the plasmon lies under 5 eV.", "The absorption of a small sphere of it in water has no strong, clear peak between 0.5 and 5 eV, but rises to 45 μm² per μm³ by 5 eV. The sphere's plasmon needs ε₁ near −3.5 and a small ε₂."]}, "run_times": {"this_property": ["r²SCAN single point with independent-particle optics (4 atoms, 16×16×16 k-mesh, 72 bands, k·p interpolation between the k-points, spin-polarised): 1.8 min on 4 vCPUs (AMD EPYC)."]}}